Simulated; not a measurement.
{"formula": "RbRuAsO6", "space_group": "P312", "property": "band gap", "method": {"name": "HSE06, without phonons or spin–orbit coupling, but for the values that name the coupling", "program": "dft", "known_error": "In our tests on 13 compounds of Ru, Rh or Os without moments, to which it gave under 2.3 eV, HSE06's gap was always wider than the measured one, by 0.35 eV on average."}, "notes": ["HSE06's band edges were sought on its k-mesh, at points where the ground state's bands lie at or near their edges, and where its own levels pointed to a narrower gap. So a place that symmetry doesn't fix is usually taken from those bands, and is only rough.", "Coordinates of k are in the reciprocal axes of the conventional cell."], "caution": "The crystal's structure or ground state is in some doubt; see the notes after the results.", "values": {"band_gap_eV": 1.75, "gap_type": "indirect, but nearly direct", "valence_top_at": "near k = (0.33, 0.33, 0.36)", "conduction_bottom_at": "near k = (0.34, 0.33, 0.18)", "least_direct_gap_eV": 1.76, "least_direct_gap_at": "near k = (0.34, 0.33, 0.22)", "band_gap_with_spin_orbit_eV": 1.68}, "structure": {"cell": {"a": 5.075, "c": 6.185}, "sites": [["Rb", "1a", 0, 0, 0], ["Ru", "1d", "1/3", "2/3", 0.5], ["As", "1f", "2/3", "1/3", 0.5], ["O", "6l", 0.4263, 0.0072, 0.6778]], "relaxed_in": "r²SCAN", "starting_structure": "a calculated one from the Alexandria database"}, "ground_state": {"method": "r²SCAN", "program": "dft", "energy_above_hull_meV_per_atom": 62, "band_gap_eV": 0.46, "magnetic_order": "none"}, "notes_on_the_results": {"notes": ["At their nearest, the two edges' k-points lie 0.18 Å⁻¹ apart.", "The gap with spin–orbit coupling is HSE06's, less the 0.07 eV that the coupling takes from the gap in r²SCAN on this structure.", "The remaining notes are on the crystal's structure and ground state.", "Started from a learned potential's guess instead, DFT relaxes the crystal into another form, with space group C2 and 15.40 Å³ per atom, which is 5 meV per atom lower, and which the energy above the hull doesn't count."]}, "run_times": {"this_property": ["HSE06 single point with band energies (9 atoms, 135 k-points, bands at 7 k-points): 38 s on 16 vCPUs (Intel Xeon).", "r²SCAN+SOC single point with band energies (9 atoms, 150 k-points, with a search for the band edges over many further k-points): 29 s on 16 vCPUs (Intel Xeon).", "Together these used 18 vCPU-minutes.", "Of these, the runs added for a study of the band edges with spin–orbit coupling (methods run: r²SCAN+SOC) used 7.7 vCPU-minutes.", "A calculation may also rest on runs that weren't added for it."]}}